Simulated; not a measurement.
{"material": "amorphous Ge₃₄S₅₅Te₁₁", "family": "infrared chalcogenide glasses", "design": {"base": "S", "second": "Ge", "second_percent": 34, "third": "Te", "third_percent": 11, "fourth": null, "fourth_percent": 0}, "nominal_atomic_percent": {"Ge": 34.0, "S": 55.0, "Te": 11.0}, "method": "One cell of this glass, which learned potentials quenched from the melt and DFT then relaxed. One cell's values scatter about the glass's. The melts were cooled under a load, which was chosen to bring six trial glasses near their measured densities. So fast a quench leaves more disorder than a real glass has, and the composition may really crystallise or unmix. VASP then calculated the cells in r²SCAN+rVV10 at one k-point, without spin. A cell counts as relaxed if no force is over 0.15 eV/Å. A learned potential proposes how the ions follow a strain or a field, and directions in which it slides are pinned. That can leave one cell's modulus a fifth too high. The moduli are Voigt's averages, an upper bound. Neighbours are counted within 0.4 Å of the sum of their covalent radii but not across four-membered rings, and their means are over the atoms. The mean bond length averages each kind of bond's median. The formation energy is from the elements' crystals and molecules, whose runs had their own cutoff and k-meshes, with no correction. The electrons' responses are plain r²SCAN's. The spectrum is of independent electrons on a finer mesh, with the empty bands raised by HSE06's shift. Tauc's line is fitted where α is 100,000 to 400,000 per cm. The index is at 1550 nm, from that spectrum alone. The index leaves out the defects' absorption, below the Tauc gap or under 0.25 eV in r²SCAN. A nearly gapless cell's index can be a fifth from the others'.", "check_against_measurements": {"summary": "Against measurements on chalcogenide films and glasses, this method's mean error, and its root-mean-square error in a change, were: density 3% low and 4% (32 cases, and 1 with no value); Young's modulus 14% low and 20% (32 cases); index 7% high and 11% (18 cases); dielectric constant κ 4% high and 24% (8 cases, and 2 with no value); Tauc gap 22% low and 29% (27 cases). Over amorphous materials of all sorts, they were 1% high and 2% for 50 bond lengths, and 1% high and 13% for 53 coordination numbers. Between like materials the Tauc gap did no better than predicting no change. There were too few cases to judge dielectric constant κ. No formation energy or thermal conductivity was compared.", "properties": {"density": {"bar": "met", "least_change_taken_as_resolved": "10%"}, "Young's modulus": {"bar": "missed, with an error in a change of 20%, against a bar of 13% and 44% for predicting no change", "least_change_taken_as_resolved": "22%"}, "refractive index": {"bar": "missed, with an error in a change of 11%, against a bar of 3.5% and 22% for predicting no change", "least_change_taken_as_resolved": "13%"}, "mean bond length": {"bar": "missed, with an error in a change of 2.7% among films, against a bar of 2% and 22% for predicting no change", "least_change_taken_as_resolved": "4%"}, "mean coordination number": {"bar": "missed, with an error in a change of 13% (15% among films), against a bar of 10% and 69% for predicting no change", "least_change_taken_as_resolved": "17%"}}, "failed": {"Tauc gap, between like materials": "an error in a change of 29%, against a bar of 9% and 24% for predicting no change"}}, "atoms_in_the_cell": {"Ge": 34, "S": 55, "Te": 11}, "density_g_per_cm3": 3.307, "youngs_modulus_gpa": 18.643, "mean_coordination": 2.66, "mean_bond_length_angstrom": 2.302, "formation_energy_ev_per_atom": -0.217, "bulk_modulus_gpa": 14.605, "shear_modulus_gpa": 7.241, "failures": [], "structure_from_the_learned_potential": {"cubic_cell_side_angstrom": 14.035, "positions_angstrom": {"Ge": [[12.392, 3.488, 1.424], [0.118, 10.475, 11.122], [10.156, 11.963, 6.38], [9.32, 7.446, 3.028], [6.188, 7.699, 4.849], [11.973, 0.599, 9.015], [1.663, 2.782, 7.467], [8.45, 3.206, 9.755], [11.96, 9.995, 2.722], [11.649, 2.559, 6.286], [5.535, 2.466, 8.027], [4.454, 1.122, 2.308], [8.045, 5.711, 0.022], [4.282, 4.922, 6.03], [6.898, 10.102, 11.797], [12.286, 2.447, 12.086], [4.999, 7.034, 12.686], [11.316, 5.958, 3.518], [10.291, 3.975, 11.875], [1.026, 4.758, 1.317], [10.34, 10.255, 11.927], [5.164, 4.174, 0.512], [2.197, 12.141, 4.078], [0.09, 13.94, 6.224], [9.78, 12.244, 2.995], [11.852, 8.353, 9.473], [13.298, 7.235, 2.706], [3.773, 9.785, 4.383], [6.74, 13.319, 1.81], [8.776, 1.66, 7.843], [2.233, 7.807, 10.291], [8.829, 10.052, 8.834], [4.782, 12.655, 13.521], [3.987, 8.085, 7.376]], "S": [[8.092, 11.229, 7.139], [10.182, 5.471, 13.532], [9.426, 2.74, 5.991], [5.568, 11.511, 1.258], [11.975, 12.24, 2.614], [0.995, 8.587, 11.972], [6.356, 3.869, 9.595], [13.119, 8.908, 4.263], [8.941, 13.18, 4.748], [8.303, 7.043, 4.965], [9.813, 11.513, 10.197], [9.758, 9.872, 3.337], [0.289, 11.966, 5.214], [1.145, 6.637, 8.695], [1.968, 0.933, 6.006], [12.285, 0.724, 5.215], [6.119, 0.428, 3.626], [8.87, 13.241, 1.221], [5.819, 3.313, 6.013], [10.281, 8.607, 7.902], [4.471, 6.296, 0.704], [8.656, 2.442, 11.857], [4.373, 5.992, 7.988], [4.009, 3.302, 2.269], [5.971, 8.837, 6.753], [9.769, 5.015, 9.958], [7.304, 3.869, 1.029], [3.438, 9.312, 9.171], [1.396, 6.553, 2.636], [3.542, 2.159, 8.829], [5.644, 9.178, 3.301], [10.021, 13.845, 8.169], [0.176, 3.132, 2.636], [13.65, 13.384, 8.356], [13.246, 10.056, 9.127], [7.857, 7.496, 1.352], [12.077, 2.715, 8.495], [7.234, 8.933, 9.937], [4.868, 6.048, 4.21], [8.584, 10.086, 13.291], [6.803, 0.621, 7.808], [2.28, 4.197, 5.667], [2.584, 8.393, 5.672], [11.997, 1.684, 0.159], [12.926, 4.231, 5.599], [3.494, 6.221, 11.247], [2.287, 10.31, 2.804], [5.025, 9.266, 12.757], [10.884, 8.17, 11.456], [13.141, 5.188, 0.173], [11.739, 0.435, 11.202], [6.998, 6.182, 12.134], [10.631, 3.954, 2.719], [4.004, 11.811, 5.322], [5.659, 0.674, 0.313]], "Te": [[0.657, 3.082, 11.234], [1.959, 12.256, 10.688], [12.991, 6.015, 9.439], [12.452, 11.443, 12.907], [11.404, 6.042, 6.128], [2.03, 2.772, 13.615], [2.089, 0.129, 2.437], [2.178, 12.881, 13.358], [4.451, 3.103, 12.236], [12.579, 8.647, 0.649], [6.115, 12.547, 11.314]]}}, "structure_relaxed_by_dft": {"cubic_cell_side_angstrom": 14.145, "positions_angstrom": {"Ge": [[12.714, 3.661, 1.435], [0.146, 10.489, 11.248], [10.172, 12.036, 6.409], [9.323, 7.392, 2.976], [6.193, 7.75, 4.9], [12.024, 0.618, 9.094], [1.728, 2.845, 7.513], [8.603, 3.333, 9.721], [11.918, 10.092, 2.786], [11.769, 2.59, 6.284], [5.653, 2.654, 7.963], [4.505, 1.114, 2.231], [8.074, 5.7, 14.126], [4.2, 4.962, 5.995], [7.041, 10.052, 11.918], [12.373, 2.531, 12.13], [5.078, 7.004, 12.735], [11.384, 5.903, 3.645], [10.348, 4.014, 11.99], [1.368, 5.026, 1.61], [10.477, 10.269, 12.051], [5.111, 4.16, 0.447], [2.234, 12.304, 4.124], [0.104, 14.064, 6.317], [9.798, 12.329, 3.008], [11.988, 8.423, 9.517], [13.287, 7.365, 3.039], [3.777, 9.906, 4.46], [6.798, 13.375, 1.766], [8.909, 1.714, 7.876], [2.306, 7.815, 10.387], [8.956, 10.139, 8.942], [4.844, 12.593, 13.607], [4.058, 8.128, 7.472]], "S": [[8.136, 11.324, 7.279], [10.244, 5.465, 13.701], [9.551, 2.697, 5.957], [5.714, 11.502, 1.258], [11.994, 12.349, 2.695], [1.077, 8.612, 12.077], [6.649, 4.223, 9.254], [12.87, 9.072, 4.502], [8.932, 13.236, 4.78], [8.324, 7.128, 4.962], [9.932, 11.578, 10.338], [9.673, 10.001, 3.23], [0.306, 12.112, 5.25], [1.168, 6.729, 8.753], [2.04, 0.869, 6.216], [12.426, 0.733, 5.268], [6.16, 0.385, 3.562], [8.94, 13.349, 1.222], [5.717, 3.331, 5.864], [10.415, 8.754, 7.941], [4.525, 6.316, 0.643], [8.64, 2.56, 11.84], [4.282, 5.981, 7.997], [3.958, 3.277, 2.182], [6.088, 8.78, 6.881], [9.964, 5.097, 10.053], [7.279, 3.821, 0.892], [3.563, 9.32, 9.309], [1.152, 6.679, 3.333], [3.666, 2.439, 8.856], [5.663, 9.296, 3.406], [10.074, 13.957, 8.244], [0.276, 3.185, 2.699], [13.707, 13.501, 8.444], [13.384, 10.141, 9.233], [7.721, 7.397, 1.414], [12.176, 2.732, 8.507], [7.413, 8.929, 10.029], [4.783, 6.179, 4.226], [8.723, 10.001, 13.424], [6.889, 0.77, 7.826], [2.189, 4.249, 5.654], [2.627, 8.548, 5.823], [12.334, 1.838, 0.121], [12.96, 4.374, 5.654], [3.545, 6.188, 11.313], [2.255, 10.416, 2.911], [5.132, 9.245, 12.818], [11.046, 8.197, 11.519], [13.46, 5.395, 0.304], [11.711, 0.522, 11.288], [7.085, 6.181, 12.175], [10.809, 3.968, 2.683], [4.05, 11.948, 5.362], [5.698, 0.558, 0.238]], "Te": [[0.537, 3.056, 10.994], [1.887, 12.371, 10.808], [13.147, 6.088, 9.504], [12.575, 11.466, 13.026], [11.334, 6.049, 6.269], [1.859, 2.756, 13.421], [2.119, 0.203, 2.517], [2.262, 12.907, 13.469], [4.41, 3.01, 12.362], [12.636, 8.577, 0.84], [6.235, 12.487, 11.42]]}}, "run_times": ["melt and quench on a learned NEP in LAMMPS, and an anneal on PET-MAD-S 1.6, 6 runs (100 atoms): 1,081 to 1,159 s each on 4 vCPUs (AMD EPYC).", "r²SCAN+rVV10 relaxation in VASP, 6 runs (100 atoms): 280 to 1,680 s each on 16 vCPUs (AMD EPYC).", "r²SCAN response to a field in VASP, 4 runs (100 atoms): 1,615 to 3,946 s each on 16 vCPUs (AMD EPYC).", "r²SCAN+rVV10 force constants in VASP, 4 runs (100 atoms): 460 to 725 s each on 16 vCPUs (AMD EPYC).", "r²SCAN+rVV10 elastic constants in VASP, 6 runs (100 atoms): 638 to 2,293 s each on 16 vCPUs (AMD EPYC, Intel Xeon).", "HSE06 levels in VASP, 4 runs (100 atoms): 131 to 314 s each on 16 vCPUs (AMD EPYC).", "r²SCAN optical spectrum in VASP, 4 runs (100 atoms): 540 to 1,828 s each on 16 vCPUs (AMD EPYC)."]}